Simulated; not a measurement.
{"formula": "SrCu(OH)4·H2O", "space_group": "P2/c", "property": "surface energy and band edges", "of": {"face": "(1 0 0)", "termination": "half a plane of O, with H at 0.34 Å and H at 0.66 Å beneath it as cut"}, "method": {"name": "r²SCAN on a slab, with HSE06 for the band edges that are marked so", "program": "dft", "known_error": "Magnets with a gap are untested, and on ten faces of other crystals ionisation energies were on average 0.8 eV too low in r²SCAN and 0.4 eV off in HSE06, and up to 1.7 and 1.1 too low."}, "notes": ["The slab was started in the crystal's magnetic order, and no other was tried at the face.", "The moments are sizes, for each element's outermost atoms, however deep those lie. Each is within a sphere whose radius is about 0.4 of its atom's shortest bond, so a change in that bond at the face changes the value by that alone.", "The cut leaves half of one plane on each side, and a face that ends in a whole plane can have very different values.", "The cut breaks 4.1 O–H (0.99 Å) and 4.1 Sr–O (2.87 Å) bonds per nm², besides 16.2 H···O (2.09 to 2.28 Å) hydrogen bonds, for the two new faces together.", "The slab's atoms weren't shaken in DFT, so any distortion that orders the orbitals at the face may have been missed. In our tests with a U on six faces whose ions have a choice of orbitals, shaking lowered two surface energies, by 12 and 23%.", "The slab is bare and stoichiometric. A learned potential (PET-OMat) chose its cut and starting positions, from which r²SCAN relaxed it, with its middle held. A reconstruction may have been missed.", "The remaining notes are on the crystal's structure and ground state.", "r²SCAN can choose the wrong magnetic order, or give one to a crystal that really has none."], "caution": "Some of these results are doubtful; see the notes after them.", "structure": {"cell": {"a": 5.37, "b": 6.215, "c": 7.922, "beta": 107.97}, "sites": [["Sr", "2e", 0, 0.4514, 0.25], ["Cu", "2a", 0, 0, 0], ["O", "2f", 0.5, 0.6148, 0.25], ["O", "4g", 0.154, 0.2791, 0.0031], ["O", "4g", 0.2818, 0.1539, 0.4445], ["H", "4g", 0.3418, 0.2678, 0.0313], ["H", "4g", 0.3703, 0.0477, 0.3952], ["H", "4g", 0.4329, 0.2905, 0.646]], "relaxed_in": "r²SCAN", "starting_structure": "a calculated one from the Materials Project", "slab": {"atoms": 104, "thickness_A": 20.4, "surface_cell": {"a": 6.21, "b": 7.92, "gamma": 90.0}}}, "values": {"surface_energy_J_per_m2": 0.26, "ionisation_energy_eV": 4.93, "electron_affinity_eV": 2.99, "ionisation_energy_hse06_eV": 6.15, "electron_affinity_hse06_eV": 1.85, "gap_at_face_eV": 1.93, "tensile_surface_stress_averaged_over_directions_N_per_m": 0.2, "outer_atoms_move_out_from_slab_middle_A": {"O": -0.46}, "moment_within_spheres_of_topmost_atoms_μB": {"Cu": 0.67}, "their_moment_within_spheres_in_the_crystal_μB": {"Cu": 0.67}}, "ground_state": {"method": "r²SCAN", "program": "dft", "energy_above_hull_meV_per_atom": 8, "magnetic_order": "antiferromagnetic"}, "notes_on_the_results": {"notes": ["Relaxing forms new O–H bonds of 0.96 Å in place of severed ones.", "It moves H atoms by up to 1.5 Å, so the values are of a face that has rearranged, and may no longer end as it was cut.", "Another cut of this face gives 0.28 J/m², as the mean of its two sides.", "The remaining notes are on the crystal's structure and ground state.", "Without a U, the gap in r²SCAN of a compound with moments on an open d shell can be several times too narrow."]}, "run_times": {"this_property": ["The learned potential PET-OMat, first guess at the structure, which DFT may not use (52 atoms): 11 s on 4 vCPUs (AMD EPYC).", "The learned potential PET-OMat, screening and relaxations of candidate slabs, 8 runs: from 10 s (at most 96 atoms) to 22 min (at most 200 atoms, 9 faces) on 16 vCPUs, summing to 56 min.", "r²SCAN single point, 22 runs (spin-polarised): from 13 s (52 atoms, 28 k-points) to 10 min (208 atoms, 10 k-points, cell with vacuum) on 16 vCPUs (Intel Xeon), summing to 72 min.", "r²SCAN single point (260 atoms, 30 k-points, spin-polarised, cell with vacuum): 23 min on 32 vCPUs (Intel Xeon).", "r²SCAN relaxation in a fixed cell, 9 runs (spin-polarised, cell with vacuum): from 49 s (52 atoms, 9 k-points, 6 steps) to 15 min (208 atoms, 8 k-points, 6 steps) on 16 vCPUs, summing to 48 min.", "r²SCAN single point with band energies, 5 runs (spin-polarised): from 17 s (52 atoms, 18 k-points, bands at 1 k-point) to 20 min (208 atoms, 10 k-points, bands at 17 k-points, cell with vacuum) on 16 vCPUs (Intel Xeon), summing to 48 min.", "HSE06 single point with band energies (52 atoms, 18 k-points, bands at 2 k-points, spin-polarised): 92 s on 16 vCPUs (Intel Xeon).", "HSE06 single point, 4 runs (spin-polarised, cell with vacuum): from 60 s (52 atoms, 4 k-points) to 12 min (156 atoms, 3 k-points) on 16 vCPUs (Intel Xeon), summing to 25 min.", "Together these used 79 vCPU-hours.", "These runs were for 6 cuts of its faces together."]}}